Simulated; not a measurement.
{"what": "The least recoil energy that knocks Si(OH) off a surface, as in sputtering and in the ion step of plasma atomic layer etching", "surface": "Si₀.₅Ge₀.₅(100)-(2×1), with one H on each dimer atom, then modified (added O: 24 in the cell, or 19.6 per nm²)", "kick": "It's given to the group Si(OH), led by its Si, along the outward normal. All its atoms get the same velocity, whereas a real collision usually hits one. Of a recoil of the Si alone, only 62% would be the motion of the group as a whole, so its threshold could be quite different.", "series": "Other records change the material, its ending, the modifier, its coverage, the kicked atoms or the angle.", "method": "Born–Oppenheimer molecular dynamics in plane-wave PAW DFT, with r²SCAN in VASP, a cutoff of 400 eV and no dipole correction. It has a shifted 2×2 mesh, Gaussian smearing of 0.08 eV, whose free energy it follows, and the PAW files Ge, H, O and Si.", "search": "The kicked atoms are given one common velocity, and the rest start still, at 0 K. Velocity Verlet moves them on VASP's forces, with no thermostat and a time step that keeps each move under about 0.1 Å. As bonds stretch, the electrons are solved again from spin-polarised starts, and a lower state is taken. A trial near the threshold then goes back to about where that state became the lower. The energy that it still gains is added to the outward motion of the kicked atoms and their ligands. A trial ends once the leading atom has turned back, or has come clear, with whatever it carries, by 2.5 Å more than the covalent radii's sum and at least 4 Å, or by 0.8 Å less once it's over the whole slab and pulled by under 0.2 eV/Å. One that does neither in 1.6 ps or 700 steps, or that nears the slab's next image, counts as not leaving. One that is clear counts as leaving if it has energy to spare. That is its kinetic energy along the normal, less the binding that remains and the numerical drift of the total energy, of which a hot molecule, or one with atoms that weren't kicked, is charged only its rise's share. The binding comes from the slab and the fragment calculated apart, each neutral and as it stands. Kicks are tried until one that takes it off and one that doesn't lie within 6%. That assumes that a stronger kick never does less, which can fail where the atom runs into others or can take them with it. Where that seemed likely, a weaker kick was tried too.", "limits": "This is one site and one direction, and counts only the first flight. What leaves is taken to be neutral, and the electrons stay in their lowest state that was found. Their total spin is free to change, which a real flight may be too quick for, and would then cost more. There are no vibrations, which would spread the threshold, and no spin–orbit coupling, which would lower it for a heavy open-shell atom. It isn't the ion energy at which sputtering begins, since an ion passes on only part of its energy, and that has to be turned outwards.", "check_against_measurements": "Three thresholds in r²SCAN were checked against electron-beam damage. A threshold's largest part is the energy to free an atom, which was checked by 24 elements' cohesive energies, without zero-point or spin–orbit terms. In r²SCAN those are a mean of 0.36 eV (6%) off, and the differences between elements 0.51 eV (25%), of which 94% have the right sign. The three thresholds meet the marks that were set beforehand, and those differences miss theirs, of 20%. Neither check has a surface of this sort, so it's unchecked.", "slab": "Ge₂₈H₂₄O₂₄Si₂₈, over 122 Å². The slab was cut from the bulk crystal, with 7 atomic layers and an H-capped back. The lowest 2 layers and their H are held. Of the surface before its modification: The alloy is one random arrangement, with each layer half Ge and every dimer Si–Ge, whereas Ge gathers at a real face. The modified layer is the lowest, in r²SCAN+rVV10 in our DFT code, of those that learned potentials proposed after 10,544 trial structures. A plasma leaves a layer that is less ordered, and often thicker. Its lattice is r²SCAN+rVV10's, from our DFT code. Its free atoms were relaxed in r²SCAN in VASP, to a largest force of 0.03 eV/Å.", "threshold_in_r²SCAN": {"eV": 17.2, "between_eV": [16.84, 17.47], "found": "as the middle of those two kicks, to within 1.8%", "the_Si_leaves_just_above_it_as": "SiO(OH)"}, "the_kicked_atoms": {"about": "In r²SCAN, before the kick. Bonds are judged by distance, up to 1.25 times the covalent radii's sum, but none is counted between a compound's cations, and only one for an H on a non-metal. Bader's charges scatter by about 0.1 e between like atoms, and divide a bond between the host's own atoms unreliably.", "kicked_mass_Da": 45.1, "depth_of_the_Si_under_the_highest_atom_Å": 2.7, "bonds_to_the_rest_Å": {"Si–O": [1.6, 1.62, 1.63]}, "bonds_within_the_group_Å": {"Si–O": [1.63], "O–H": [0.96]}, "Bader_charges_e": {"the_kicked_Si": 3.22, "the_whole_group": 2.42, "mean_of_the_atoms_that_hold_it": {"O": -1.5}}, "the_slab's_gap_on_these_k_points_eV": 1.46}, "frozen_removal_energy": {"about": "The energy to take the kicked atoms far away with every atom frozen, theirs and the slab's, as single points on the r²SCAN structure. The slab and the free atoms are each neutral, and each the lowest that a few starting spins led to. The other methods start from r²SCAN's electronic states, and only rVV10 has long-range dispersion. Nothing relaxes, so it's more than a desorption energy.", "eV": {"r²SCAN": 14.49, "r²SCAN+rVV10": 14.7, "PBEsol": 14.07, "RPBE": 12.64, "HSE06": 14.8}, "the_methods": "agree that it costs energy", "spread_eV": 2.16, "spread_%_of_r²SCAN's": 14.9, "moments_in_r²SCAN_μB": {"free Si(OH)": 1, "the slab that is left": 2.84}}, "trials_in_r²SCAN": [{"kick_eV": 15.96, "outcome": "the Si turned back", "after_fs": 199, "steps_calculated": 152, "highest_rise_of_the_group's_centre_Å": 4.12, "gained_by_changes_of_spin_state_eV": 0.03, "drift_of_the_total_energy_%_of_the_kick": 1.5}, {"kick_eV": 16.84, "outcome": "the Si turned back", "after_fs": 355, "steps_calculated": 274, "highest_rise_of_the_group's_centre_Å": 4.59, "gained_by_changes_of_spin_state_eV": 0.04, "drift_of_the_total_energy_%_of_the_kick": 3.4}, {"kick_eV": 17.47, "outcome": "SiO(OH) leaves", "after_fs": 178, "steps_calculated": 137, "highest_rise_of_the_group's_centre_Å": 5.79, "kinetic_energy_along_the_normal_eV": 1.28, "binding_that_remains_eV": 0.11, "spare_eV": 1.06, "gained_by_changes_of_spin_state_eV": 0.04, "drift_of_the_total_energy_%_of_the_kick": 1.3}, {"kick_eV": 18.13, "outcome": "SiO(OH) leaves", "after_fs": 132, "steps_calculated": 107, "highest_rise_of_the_group's_centre_Å": 5.46, "kinetic_energy_along_the_normal_eV": 2.63, "binding_that_remains_eV": 0.05, "spare_eV": 2.45, "gained_by_changes_of_spin_state_eV": 0.06, "drift_of_the_total_energy_%_of_the_kick": 1.1}, {"kick_eV": 20.59, "outcome": "SiO(OH) leaves", "after_fs": 109, "steps_calculated": 94, "highest_rise_of_the_group's_centre_Å": 5.66, "kinetic_energy_along_the_normal_eV": 5.68, "binding_that_remains_eV": 0.0, "spare_eV": 5.52, "gained_by_changes_of_spin_state_eV": 0.04, "drift_of_the_total_energy_%_of_the_kick": 1.2}], "the_slowest_flight_that_left": {"about": "In r²SCAN, after the kick of 17.47 eV. The rise, the kinetic energy and the pull are along the normal, for the centre of mass of the kicked atoms with any ligands that hung on them, less any that have broken away. Their moment is that within the PAW spheres, which hold only part of it.", "columns": ["fs", "rise_Å", "kinetic_energy_eV", "the_cell's_potential_energy_eV", "pull_back_eV_per_Å", "moment_μB"], "rows": [[6.21, 0.52, 14.53, 2.75, 9.01, 0.0], [13.81, 1.06, 9.27, 7.03, 9.92, 0.0], [22.63, 1.54, 5.57, 9.67, 4.83, 0.42], [34.31, 2.05, 3.54, 11.04, 2.77, 0.47], [47.81, 2.53, 2.49, 10.6, 2.26, 0.4], [64.31, 3.02, 1.9, 11.34, -1.11, 0.31], [80.81, 3.53, 2.43, 12.93, 0.62, 0.24], [97.54, 4.04, 1.81, 12.24, 0.84, 0.24], [115.47, 4.54, 2.09, 12.1, 0.27, 0.31], [134.97, 5.03, 0.77, 11.85, 2.34, 0.33], [161.97, 5.52, 0.74, 10.86, 0.9, 0.29]], "hardest_pull_eV_per_Å": 10.02, "at_a_rise_of_Å": 0.91, "as_SiO(OH)_comes_clear": {"angle_from_the_normal_deg": 39, "kinetic_energy_of_its_sideways_motion_eV": 0.83, "kinetic_energy_of_its_rotation_and_vibration_eV": 0.71, "kinetic_energy_of_the_slab_eV": 3.68, "largest_move_of_an_atom_of_the_slab_Å": 2.07}}, "tests_of_the_method": {"The frozen removal energy in r²SCAN on a Γ-centred 3×3 mesh": {"eV": 14.51, "difference_eV": 0.02, "difference_%": 0.1}}, "structure": {"about": "In Å, with atoms counted from 0.", "cell": [[11.067, 0.0, 0.0], [0.0, 11.067, 0.0], [0.0, 0.0, 27.0]], "symbols": ["Si", "Si", "Ge", "Si", "Ge", "Si", "Ge", "Ge", "Ge", "Si", "Ge", "Si", "Si", "Si", "Ge", "Ge", "H", "H", "H", "H", "H", "H", "H", "H", "H", "H", "H", "H", "H", "H", "H", "H", "Si", "Ge", "Ge", "Si", "Si", "Si", "Si", "Ge", "Ge", "Ge", "Ge", "Ge", "Ge", "Si", "Ge", "Si", "Ge", "H", "H", "H", "O", "H", "O", "O", "O", "O", "H", "O", "O", "Si", "Si", "Si", "Si", "Si", "Si", "Ge", "H", "H", "O", "O", "O", "O", "O", "O", "O", "H", "O", "O", "Ge", "Si", "Ge", "Ge", "Si", "Ge", "Si", "Si", "Si", "Si", "Si", "Ge", "Ge", "O", "O", "O", "O", "O", "O", "O", "Ge", "Ge", "Ge", "O"], "positions": [[8.3, 5.533, 2.959], [0.0, 8.3, 2.959], [8.3, 0.0, 2.959], [0.0, 2.767, 2.959], [2.767, 5.533, 2.959], [5.533, 8.3, 2.959], [2.767, 0.0, 2.959], [5.533, 2.767, 2.959], [9.683, 4.15, 4.343], [1.383, 6.917, 4.343], [9.683, 9.683, 4.343], [1.383, 1.383, 4.343], [4.15, 4.15, 4.343], [6.917, 6.917, 4.343], [4.15, 9.683, 4.343], [6.917, 1.383, 4.343], [7.483, 4.721, 2.046], [9.133, 6.326, 2.044], [0.831, 9.102, 2.049], [10.237, 7.505, 2.044], [7.467, 10.225, 2.018], [9.121, 0.841, 2.006], [10.257, 1.954, 2.036], [0.807, 3.582, 2.037], [3.584, 6.371, 2.0], [1.93, 4.685, 2.029], [6.342, 9.119, 2.042], [4.724, 7.488, 2.036], [1.928, 10.234, 2.017], [3.598, 0.842, 2.015], [6.372, 3.599, 2.017], [4.704, 1.916, 2.021], [0.074, 5.563, 5.686], [2.729, 8.3, 5.792], [11.039, 0.018, 5.704], [2.812, 2.725, 5.719], [5.58, 11.035, 5.711], [1.557, 4.265, 6.998], [1.26, 9.669, 7.091], [4.17, 1.208, 7.137], [6.95, 9.687, 7.139], [2.685, 5.567, 8.699], [11.141, 8.279, 8.64], [8.358, 11.056, 8.655], [1.329, 6.886, 10.314], [9.993, 9.908, 10.017], [8.854, 9.364, 12.041], [10.773, 7.373, 13.666], [2.528, 8.771, 13.241], [9.633, 2.164, 12.265], [3.384, 8.878, 14.485], [7.344, 6.069, 13.932], [0.044, 10.871, 10.774], [-0.26, 11.782, 13.13], [1.921, 12.317, 9.108], [5.267, 9.202, 9.868], [1.332, 7.482, 13.437], [0.66, 3.237, 10.048], [10.538, 7.108, 15.092], [3.57, 8.548, 11.804], [10.046, 8.756, 13.242], [2.571, 11.008, 8.399], [4.002, 9.691, 10.741], [1.977, 2.303, 10.338], [6.763, 5.099, 13.0], [5.366, 0.826, 12.392], [0.759, 11.366, 12.167], [4.091, 3.818, 12.513], [8.139, 10.464, 12.815], [2.753, 3.997, 13.244], [2.866, 9.95, 9.617], [7.671, 3.761, 12.876], [4.691, 2.182, 12.915], [4.315, 11.099, 11.437], [6.728, 1.022, 11.546], [1.7, 12.643, 11.76], [5.623, -0.17, 13.659], [5.983, 0.209, 14.466], [1.681, 10.267, 12.877], [5.235, 4.822, 13.453], [5.484, 5.566, 5.766], [8.271, 8.317, 5.678], [8.236, 2.79, 5.811], [4.145, 6.978, 7.324], [6.671, 4.047, 7.166], [9.779, 7.073, 6.994], [9.546, 1.243, 7.065], [5.712, 8.307, 8.582], [8.868, 5.645, 8.554], [0.092, 3.413, 8.523], [7.406, 6.902, 10.728], [10.422, 5.339, 11.221], [8.846, 3.292, 11.563], [6.753, 7.279, 9.303], [9.958, 4.474, 8.736], [-0.568, 2.009, 8.145], [10.134, 6.136, 12.819], [8.847, 6.287, 10.125], [7.457, 4.919, 8.32], [7.625, 8.08, 11.769], [5.451, 2.647, 8.664], [3.817, 3.813, 10.069], [7.35, 1.817, 10.033], [6.64, 5.713, 11.466]], "held_atoms": [0, 1, 2, 3, 4, 5, 6, 7, 8, 9, 10, 11, 12, 13, 14, 15, 16, 17, 18, 19, 20, 21, 22, 23, 24, 25, 26, 27, 28, 29, 30, 31], "kicked_atoms": [65, 76, 77], "direction_of_the_kick": [0, 0, 1], "moves_of_over_0.2_Å_by_the_end_of_the_trial_at_17.47_eV": {"Ge 34": [0.13, -0.05, 0.2], "Si 38": [0.22, 0.06, 0.24], "Ge 41": [0.31, -0.12, 0.16], "Si 47": [0.09, 0.25, -0.02], "Ge 48": [0.08, -0.03, -0.18], "H 49": [-0.11, -0.06, 0.34], "H 50": [-0.12, -0.52, -0.1], "H 51": [-0.24, 0.13, 0.13], "O 55": [-0.3, -0.57, -0.03], "O 56": [-0.1, 0.11, -0.63], "H 58": [0.61, 0.36, -0.02], "O 59": [-1.27, -0.26, -1.31], "O 60": [-0.11, 0.2, 0.22], "Si 61": [0.18, 0.23, 0.13], "Si 62": [-0.4, -0.53, -0.22], "Si 65": [-1.42, 1.8, 5.82], "Ge 67": [0.28, -0.76, 0.54], "H 68": [-0.19, 0.09, -0.09], "H 69": [0.49, -0.87, 0.91], "O 70": [0.52, 0.7, 0.29], "O 71": [0.32, 0.37, 0.04], "O 72": [0.15, 0.42, 4.02], "O 73": [-0.36, -1.92, 0.69], "O 74": [0.07, 0.3, 0.46], "O 76": [-0.81, 3.66, 5.83], "H 77": [-0.59, 3.8, 4.41], "O 79": [0.21, -0.48, 0.21], "Ge 91": [0.04, -0.04, 0.47], "Ge 92": [-0.42, -0.48, 0.24], "O 94": [0.24, 0.26, 0.15], "O 95": [-0.16, 0.16, 0.16], "O 96": [-0.12, 0.25, 0.21], "O 97": [-0.04, -0.09, 0.2], "Ge 101": [0.12, -0.11, 0.42], "Ge 102": [-0.14, -0.18, -0.02], "O 103": [-0.19, 0.09, 0.13]}}, "run_times": ["r²SCAN relaxation in VASP (104 atoms): 1,982 s on 32 vCPUs (AMD EPYC).", "single point in VASP (r²SCAN), 7 runs (100 to 104 atoms): 158 to 2,410 s each on 32 vCPUs (AMD EPYC, Intel Xeon).", "single points of a free atom or molecule in VASP, in several spin states (r²SCAN), 4 runs (3 to 4 atoms): 40 to 65 s each on 16 vCPUs (AMD EPYC).", "a leg of a r²SCAN trajectory in VASP, 34 runs (104 atoms): 1,063 to 5,999 s each on 32 vCPUs (AMD EPYC, Intel Xeon).", "single points in VASP (r²SCAN, r²SCAN+rVV10, PBEsol, RPBE), 2 runs (101 to 104 atoms): 266 to 928 s each on 32 vCPUs (AMD EPYC, Intel Xeon).", "single points of a free atom or molecule in VASP, in several spin states (r²SCAN, r²SCAN+rVV10, PBEsol, RPBE) (3 atoms): 81 s on 16 vCPUs (AMD EPYC).", "r²SCAN single point in VASP, with Bader's charges by critic2 (104 atoms): 145 s on 32 vCPUs (AMD EPYC).", "single points in VASP (r²SCAN, HSE06), 2 runs (101 to 104 atoms): 1,777 to 6,668 s each on 32 vCPUs (AMD EPYC).", "single points of a free atom or molecule in VASP, in several spin states (r²SCAN, HSE06) (3 atoms): 64 s on 16 vCPUs (AMD EPYC)."]}